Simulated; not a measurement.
{"formula": "MgZnSe2", "space_group": "P-4m2", "property": "a dopant's or impurity's charge states, levels and formation energy", "of": {"defect": "Rh on Mg's site"}, "series": ["Guests on Mg's site in MgZnSe2 (P-4m2)", "Rh on Mg's site in different crystals"], "results": {"r²SCAN+rVV10": {"method": {"name": "r²SCAN+rVV10 supercell at one k-point, searched from several starting structures in PBEsol, corrected for its size, and set against HSE06's band edges, with the energies of the states that are stable or nearly so from a larger supercell of 96 atoms", "program": "VASP 6.6.1 for the supercells and the alignment of the band edges, and our DFT code for the host's permittivities, gap in HSE06 and competing phases, with our own scripts for the search, the relaxations and the size correction", "known_error": "As it's run here, against 33 measured levels of 4d and 5d metals on a site (21 in Si or Ge), this method was 0.18 eV off on average, or 14% of the gap (35% at worst), and mostly too high, where guessing mid-gap is 26% off. Any that it didn't find in the gap (5) count as at its edge. That passed our mark. The tests of the method as it's run here weren't blind: the calculation, and our rules for which values count, were refined after results on those cases had been seen, though nothing was fitted to them. Formation energies were checked only for 8 interstitial 3d metals in Si, and were 0.43 eV (16%) from measured ones on average, and mostly too low.", "formation_energies": "They are VASP's, all lowered by 0.03 eV, which is our DFT code's difference from it on single points at a charge of 0, each with its own elements. That is because VASP's PAW files here are lighter."}, "values": {"host_band_gap_in_HSE06_eV": 2.94, "stable_charges": [2, 1, 0, -1], "transition_levels": [{"charges": "+2/+1", "above_valence_band_eV": 0.3, "below_conduction_band_eV": 2.64}, {"charges": "+1/0", "above_valence_band_eV": 0.8, "below_conduction_band_eV": 2.15}, {"charges": "0/-1", "above_valence_band_eV": 2.33, "below_conduction_band_eV": 0.61}], "formation_energy_with_fermi_level_at_valence_band_top_eV": {"+3": 0.93, "+2": 0.61, "+1": 0.91, "0": 1.71, "-1": 4.03, "-2": 7.25}, "formation_energy_with_fermi_level_in_mid_gap_eV": 1.71, "growth_for_these_energies": {"favours_the_defect": "most", "chemical_potentials_from_elements_at_0_K_eV": {"Rh": -0.05, "Mg": -2.11}, "in_equilibrium_with": ["the phases into which the crystal would decompose, in its place", "solid RhZn from the Materials Project", "solid Rh₂Se₃ from the Materials Project", "solid ZnSe from the Materials Project", "solid MgSe from the Materials Project"]}, "unpaired_electrons": {"+2": 1, "+1": 2, "0": 3, "-1": 2}, "capture_of_a_carrier": {"charge_before": 1, "captures": "electron", "zero_phonon_line_eV": 2.15, "relaxation_energy_eV": 0.34, "mean_phonon_energy_meV": 24, "huang_rhys_factor": 14.2, "classical_barrier_to_nonradiative_capture_eV": 2.43, "emission_peak_if_radiative_eV": 1.81, "emission_width_at_300_K_eV": 0.32}}, "bader_charges": {"method": "Bader's partition of r²SCAN+rVV10's density in our DFT code, on VASP's structures and spins, in units of e. They are usually much smaller than formal charges.", "by_the_cell's_charge": {"+2": {"guest": 0.41, "atom_that_it_replaces": 1.65, "nearest_neighbours": [{"element": "Se", "count": 4, "mean_charge": -0.71, "in_the_perfect_crystal": -1.25}]}, "+1": {"guest": 0.43, "atom_that_it_replaces": 1.65, "nearest_neighbours": [{"element": "Se", "count": 4, "mean_charge": -0.83, "in_the_perfect_crystal": -1.25}]}, "0": {"guest": 0.44, "atom_that_it_replaces": 1.65, "nearest_neighbours": [{"element": "Se", "count": 4, "mean_charge": -0.94, "in_the_perfect_crystal": -1.25}]}, "−1": {"guest": 0.22, "atom_that_it_replaces": 1.65, "nearest_neighbours": [{"element": "Se", "count": 4, "mean_charge": -1.01, "in_the_perfect_crystal": -1.25}]}}}, "second_code": {"method": "Our DFT code repeated the stable states in r²SCAN+rVV10 as single points on VASP's structures and spins, with its own PAW files and its own energies of the elements. It then searched each for a lower electronic state, with the spin free and the atoms held. The structures, the band edges, any change in a larger supercell and any hydrogen-like estimate are taken from the first calculation, so those aren't checked.", "levels_above_valence_band": {"(+2/+1)": {"VASP_eV": 0.3, "dft_eV": 0.29, "difference_as_percent_of_the_gap": -0.3}, "(+1/0)": {"VASP_eV": 0.8, "dft_eV": 0.79, "difference_as_percent_of_the_gap": -0.3}, "(0/−1)": {"VASP_eV": 2.33, "dft_eV": 2.32, "difference_as_percent_of_the_gap": -0.4}}, "formation_energy_from_the_elements_in_mid_gap": {"VASP_eV": 3.79, "dft_eV": 3.77, "difference_as_percent": -0.7}, "search_by_charge": {"+2": "It found no state more than 0.05 eV lower.", "+1": "It found no state more than 0.05 eV lower.", "0": "It found no state more than 0.05 eV lower.", "−1": "It found no state more than 0.05 eV lower."}}}, "HSE06": {"method": {"name": "HSE06 supercell at one k-point, with the atoms relaxed from where r²SCAN+rVV10 left them after a search in PBEsol, and corrected for its size, with r²SCAN+rVV10's changes of energy in a larger supercell of 96 atoms", "program": "Our DFT code, after the semilocal runs in VASP 6.6.1, with our own scripts for the search, the relaxations and the size correction", "known_error": "As it's run here, against 33 measured levels of 4d and 5d metals on a site (21 in Si or Ge), this method was 0.12 eV off on average, or 10% of the gap (32% at worst), and mostly too high, where guessing mid-gap is 26% off. Any that it didn't find in the gap (6) count as at its edge. That passed our mark. The tests of the method as it's run here weren't blind: the calculation, and our rules for which values count, were refined after results on those cases had been seen, though nothing was fitted to them."}, "values": {"host_band_gap_eV": 2.94, "stable_charges": [2, 1, 0, -1], "transition_levels": [{"charges": "+2/+1", "above_valence_band_eV": 0.1, "below_conduction_band_eV": 2.85}, {"charges": "+1/0", "above_valence_band_eV": 0.58, "below_conduction_band_eV": 2.36}, {"charges": "0/-1", "above_valence_band_eV": 2.26, "below_conduction_band_eV": 0.68}], "capture_of_a_carrier": {"charge_before": -1, "captures": "hole", "zero_phonon_line_eV": 2.26, "relaxation_energy_eV": 0.41, "mean_phonon_energy_meV": 20, "huang_rhys_factor": 20.1, "classical_barrier_to_nonradiative_capture_eV": 2.11, "emission_peak_if_radiative_eV": 1.85, "emission_width_at_300_K_eV": 0.35}}}, "DD-RSH-CAM": {"method": {"name": "DD-RSH-CAM supercell at one k-point, with the atoms relaxed from where r²SCAN+rVV10 left them after a search in PBEsol, and corrected for its size, with r²SCAN+rVV10's changes of energy in a larger supercell of 96 atoms", "program": "Our DFT code, after the semilocal runs in VASP 6.6.1, with our own scripts for the search, the relaxations and the size correction", "known_error": "As it's run here, against 31 measured levels of 4d and 5d metals on a site (21 in Si or Ge), this method was 0.17 eV off on average, or 13% of the gap (32% at worst), and mostly too high, where guessing mid-gap is 25% off. Any that it didn't find in the gap (6) count as at its edge. That passed our mark. It gave no value for 2 more. The tests of the method as it's run here weren't blind: the calculation, and our rules for which values count, were refined after results on those cases had been seen, though nothing was fitted to them."}, "values": {"host_band_gap_eV": 3.75, "stable_charges": [2, 1, 0, -1], "transition_levels": [{"charges": "+2/+1", "above_valence_band_eV": 0.16, "below_conduction_band_eV": 3.6}, {"charges": "+1/0", "above_valence_band_eV": 0.56, "below_conduction_band_eV": 3.19}, {"charges": "0/-1", "above_valence_band_eV": 2.73, "below_conduction_band_eV": 1.02}], "capture_of_a_carrier": {"charge_before": -1, "captures": "hole", "zero_phonon_line_eV": 2.73, "relaxation_energy_eV": 0.42, "mean_phonon_energy_meV": 22, "huang_rhys_factor": 19.7, "classical_barrier_to_nonradiative_capture_eV": 3.12, "emission_peak_if_radiative_eV": 2.3, "emission_width_at_300_K_eV": 0.36}}}}, "agreement": "The functionals r²SCAN+rVV10, HSE06 and DD-RSH-CAM agree that this defect can turn positive (a donor level) or negative (an acceptor level), and that it is stable at a charge of +2, +1, 0 and −1. A level counts here however deep it is, and needn't dope the crystal. Of the levels that can be compared, (+1/0) differs most: r²SCAN+rVV10, HSE06 and DD-RSH-CAM put it 27%, 20% and 15% of the way up their gaps, and differ by 12% of the gap. These results aren't independent: the hybrids start from r²SCAN+rVV10's structures and spins, or from each other's, and try no other charge, and r²SCAN+rVV10 takes HSE06's band edges.", "formation_energy_from_the_elements_in_mid_gap": {"about": "The guest comes from its element at 0 K, and any atom that it replaces returns to its own, so no compound limits their chemical potentials. The Fermi level is in the middle of HSE06's gap, and each method has its own lowest charge there. The elements have r²SCAN's structures and magnetic orders in each method, but for weak moments and moves worth under 0.05 eV, and any change that r²SCAN found in a larger supercell is added in each. Unless it's noted otherwise, the r²SCAN and rev-vdW-DF2 values are VASP's, shifted by our DFT code's difference from it on single points in r²SCAN. The HSE06 value comes from the same code and supercells as its levels, with no dispersion forces. The rev-vdW-DF2 value comes from single points in VASP on r²SCAN's structures and spins, at each charge within 0.5 eV of the lowest in r²SCAN. HSE06's and rev-vdW-DF2's formation energies haven't been checked against measurements. HSE06's value rests on elemental Rh, and a hybrid is poorly suited to a metal with partly filled d bands.", "r²SCAN+rVV10": {"program": "VASP, shifted towards our DFT code", "charge": 0, "energy_eV": 3.77}, "HSE06": {"program": "our DFT code", "charge": 0, "energy_eV": 3.02, "by_charge_with_fermi_level_at_valence_band_top_eV": {"+2": 2.34, "+1": 2.44, "0": 3.02, "−1": 5.29}}, "rev-vdW-DF2": {"program": "VASP, shifted towards our DFT code", "charge": 0, "energy_eV": 3.92}, "agreement": {"on_the_sign": "they agree", "spread_eV": 0.9, "spread_as_percent_of_the_mean_size": 25}}, "explaining_quantities": {"about": "These are for the first supercell, and the charges that came out stable, except those whose energy is only an estimate. Each functional relaxes from the last one's structure, and stops once it's predicted to gain under 8 meV more (16 in r²SCAN, after its first step), so distances may be a few hundredths of an Å off its own minimum, or still the last one's. One k-point can split bonds that should be equal, by as much as 6% for a soft centre in a narrow gap, and so a splitting of that size doesn't show a real distortion. A guest's move off its site may be false too. Orbitals are Kohn–Sham ones at the supercell's one k-point, which misses the band edges, and count from that functional's own valence-band top with no correction for the cell's charge, so they aren't transition levels. The nearest atoms needn't all be bonded.", "host_band_edges_on_r²SCAN+rVV10's_structure_with_the_mean_potentials_aligned": {"r²SCAN+rVV10": {"valence_band_top_eV": 0.0, "conduction_band_bottom_eV": 2.42}, "HSE06": {"valence_band_top_eV": -0.35, "conduction_band_bottom_eV": 2.6}}, "host_static_permittivity_in_r²SCAN_principal_values": [7.8, 8.1, 8.1], "r²SCAN+rVV10": {"moments_and_shares": "within VASP's atomic spheres", "nearest_atoms_of_the_replaced_atom_Å": {"Se": [2.55, 2.55, 2.55, 2.55]}, "by_charge": {"+2": {"nearest_atoms_Å": {"Se": [2.41, 2.41, 2.41, 2.42]}, "guest_off_its_site_Å": 0.01, "largest_move_of_a_host_atom_Å": 0.19, "the_cell's_moment_μB": 1, "moment_on_the_guest_μB": 0.6, "highest_filled_orbital": {"eV": 0.07, "percent_on_the_guest": 41}, "lowest_empty_orbital": {"eV": 0.58, "percent_on_the_guest": 47}}, "+1": {"nearest_atoms_Å": {"Se": [2.45, 2.46, 2.47, 2.48]}, "guest_off_its_site_Å": 0.02, "largest_move_of_a_host_atom_Å": 0.15, "the_cell's_moment_μB": 2, "moment_on_the_guest_μB": 1.22, "highest_filled_orbital": {"eV": 0.35, "percent_on_the_guest": 41}, "lowest_empty_orbital": {"eV": 0.74, "percent_on_the_guest": 48}}, "0": {"nearest_atoms_Å": {"Se": [2.52, 2.53, 2.53, 2.53]}, "guest_off_its_site_Å": 0.01, "largest_move_of_a_host_atom_Å": 0.03, "the_cell's_moment_μB": 3, "moment_on_the_guest_μB": 1.9, "highest_filled_orbital": {"eV": 0.56, "percent_on_the_guest": 43}, "lowest_empty_orbital": {"eV": 1.78, "percent_on_the_guest": 74}}, "-1": {"nearest_atoms_Å": {"Se": [2.52, 2.52, 2.57, 2.58]}, "guest_off_its_site_Å": 0.28, "largest_move_of_a_host_atom_Å": 0.19, "the_cell's_moment_μB": 2, "moment_on_the_guest_μB": 1.45, "highest_filled_orbital": {"eV": 1.75, "percent_on_the_guest": 75}, "lowest_empty_orbital": {"eV": 2.77, "percent_on_the_guest": 78}}}}, "HSE06": {"moments_and_shares": "Hirshfeld's and Voronoi's, in our DFT code", "nearest_atoms_of_the_replaced_atom_Å": {"Se": [2.54, 2.54, 2.54, 2.54]}, "by_charge": {"+2": {"nearest_atoms_Å": {"Se": [2.38, 2.38, 2.38, 2.39]}, "guest_off_its_site_Å": 0.02, "largest_move_of_a_host_atom_Å": 0.22, "the_cell's_moment_μB": 1, "moment_on_the_guest_μB": 0.59, "highest_filled_orbital": {"eV": -0.08, "percent_on_the_guest": 23}, "lowest_empty_orbital": {"eV": 1.14, "percent_on_the_guest": 36}}, "+1": {"nearest_atoms_Å": {"Se": [2.41, 2.41, 2.42, 2.43]}, "guest_off_its_site_Å": 0.02, "largest_move_of_a_host_atom_Å": 0.19, "the_cell's_moment_μB": 2, "moment_on_the_guest_μB": 1.23, "highest_filled_orbital": {"eV": 0.24, "percent_on_the_guest": 24}, "lowest_empty_orbital": {"eV": 1.34, "percent_on_the_guest": 38}}, "0": {"nearest_atoms_Å": {"Se": [2.49, 2.5, 2.49, 2.5]}, "guest_off_its_site_Å": 0.01, "largest_move_of_a_host_atom_Å": 0.06, "the_cell's_moment_μB": 3, "moment_on_the_guest_μB": 1.98, "highest_filled_orbital": {"eV": 0.4, "percent_on_the_guest": 25}, "lowest_empty_orbital": {"eV": 2.54, "percent_on_the_guest": 60}}, "-1": {"nearest_atoms_Å": {"Se": [2.5, 2.5, 2.56, 2.57]}, "guest_off_its_site_Å": 0.28, "largest_move_of_a_host_atom_Å": 0.18, "the_cell's_moment_μB": 2, "moment_on_the_guest_μB": 1.52, "highest_filled_orbital": {"eV": 1.5, "percent_on_the_guest": 57}, "lowest_empty_orbital": {"eV": 3.67, "percent_on_the_guest": 52}}}}, "DD-RSH-CAM": {"moments_and_shares": "Hirshfeld's and Voronoi's, in our DFT code", "nearest_atoms_of_the_replaced_atom_Å": {"Se": [2.54, 2.54, 2.54, 2.54]}, "by_charge": {"+2": {"nearest_atoms_Å": {"Se": [2.37, 2.37, 2.37, 2.38]}, "guest_off_its_site_Å": 0.02, "largest_move_of_a_host_atom_Å": 0.23, "the_cell's_moment_μB": 1, "moment_on_the_guest_μB": 0.81, "highest_filled_orbital": {"eV": -0.21, "percent_on_the_guest": 15}, "lowest_empty_orbital": {"eV": 1.62, "percent_on_the_guest": 32}}, "+1": {"nearest_atoms_Å": {"Se": [2.43, 2.43, 2.44, 2.45]}, "guest_off_its_site_Å": 0.02, "largest_move_of_a_host_atom_Å": 0.17, "the_cell's_moment_μB": 2, "moment_on_the_guest_μB": 1.53, "highest_filled_orbital": {"eV": 0.04, "percent_on_the_guest": 15}, "lowest_empty_orbital": {"eV": 1.63, "percent_on_the_guest": 32}}, "0": {"nearest_atoms_Å": {"Se": [2.52, 2.53, 2.53, 2.53]}, "guest_off_its_site_Å": 0.01, "largest_move_of_a_host_atom_Å": 0.02, "the_cell's_moment_μB": 3, "moment_on_the_guest_μB": 2.2, "highest_filled_orbital": {"eV": 0.16, "percent_on_the_guest": 15}, "lowest_empty_orbital": {"eV": 3.63, "percent_on_the_guest": 61}}, "-1": {"nearest_atoms_Å": {"Se": [2.54, 2.54, 2.59, 2.6]}, "guest_off_its_site_Å": 0.29, "largest_move_of_a_host_atom_Å": 0.21, "the_cell's_moment_μB": 2, "moment_on_the_guest_μB": 1.67, "highest_filled_orbital": {"eV": 1.34, "percent_on_the_guest": 52}, "lowest_empty_orbital": {"eV": 4.77, "percent_on_the_guest": 16}}}}}, "structure": {"host": {"relaxed_in": "r²SCAN+rVV10", "relaxed_by": "our DFT code", "cell": {"a": 4.081, "c": 5.816}, "sites": [["Mg", "1a", 0, 0, 0], ["Zn", "1c", 0.5, 0.5, 0.5], ["Se", "2g", 0, 0.5, 0.2628]], "starting_structure": "an ordered model of a disordered alloy, made by putting other elements into a structure from the Materials Project or the Crystallography Open Database and relaxing it with the learned potential PET-OMat"}, "defect_in_r²SCAN+rVV10": {"supercell_vectors_Å": [[-4.081, -8.161, -5.816], [4.081, -8.161, 5.816], [-8.161, 4.081, 5.816]], "the_16_nearest_atoms_from_the_guest_by_charge_Å": {"+2": [["Se", 1.86, -0.02, -1.53], ["Se", 0.0, -1.88, 1.51], ["Se", -1.86, -0.01, -1.54], ["Se", 0.0, 1.88, 1.53], ["Mg", -4.01, 0.01, 0.04], ["Mg", 4.02, -0.02, 0.03], ["Mg", 0.02, 4.05, -0.03], ["Mg", -0.02, -4.06, -0.05], ["Zn", -2.13, -2.01, 2.94], ["Zn", 2.0, 2.13, -2.95], ["Zn", 2.13, 1.98, 2.97], ["Zn", -1.98, 2.13, -2.97], ["Zn", 2.13, -1.99, 2.97], ["Zn", -2.12, 1.99, 2.98], ["Zn", 1.99, -2.15, -2.98], ["Zn", -1.98, -2.16, -2.98]], "+1": [["Se", 0.1, -1.94, 1.49], ["Se", 1.94, -0.12, -1.52], ["Se", -0.09, 1.93, 1.53], ["Se", -1.94, 0.07, -1.54], ["Mg", -4.03, 0.0, 0.01], ["Mg", 4.04, -0.04, 0.03], ["Zn", 1.99, 2.02, -2.89], ["Mg", 0.01, 4.05, 0.0], ["Zn", -2.04, -2.0, 2.88], ["Mg", -0.01, -4.06, -0.06], ["Zn", 2.05, 1.99, 2.91], ["Zn", -1.99, -2.06, -2.94], ["Zn", -2.02, 2.12, -2.96], ["Zn", 2.13, -2.01, 2.96], ["Zn", -2.13, 2.02, 2.97], ["Zn", 2.01, -2.15, -2.97]], "0": [["Se", 0.0, -2.02, 1.51], ["Se", 2.02, 0.0, -1.52], ["Se", 0.0, 2.03, 1.51], ["Se", -2.02, 0.0, -1.52], ["Mg", -4.06, 0.01, 0.02], ["Mg", 4.07, -0.01, 0.0], ["Mg", 0.0, -4.08, -0.02], ["Mg", 0.01, 4.08, -0.02], ["Zn", -2.04, -2.03, 2.9], ["Zn", 2.05, 2.03, 2.9], ["Zn", 2.05, -2.02, 2.9], ["Zn", -2.03, 2.04, 2.91], ["Zn", 2.03, -2.04, -2.91], ["Zn", -2.02, 2.04, -2.91], ["Zn", 2.04, 2.04, -2.9], ["Zn", -2.03, -2.05, -2.92]], "-1": [["Se", -1.87, -0.23, -1.67], ["Se", 0.31, 1.88, 1.65], ["Se", 0.25, -2.07, 1.5], ["Se", 2.14, -0.16, -1.43], ["Mg", -3.78, -0.16, 0.0], ["Mg", 0.23, 3.8, 0.01], ["Zn", -1.75, 1.89, 2.95], ["Zn", -1.84, 1.84, -2.94], ["Zn", -1.74, -2.17, 2.9], ["Zn", 2.25, 1.8, -2.86], ["Mg", 0.23, -4.12, 0.03], ["Zn", -1.83, -2.25, -2.99], ["Mg", 4.21, -0.16, 0.03], ["Zn", 2.27, -2.14, -2.86], ["Zn", 2.31, 1.9, 3.02], ["Zn", 2.22, -2.2, 2.93]]}}}, "notes": {"on all the methods": ["Charges from +3 to −3 were calculated, in a supercell of 48 atoms whose images lie 10.8 Å apart. There, at one mean-value k-point, away from Γ, VASP relaxed 73 defect structures with PBEsol, and then, with r²SCAN+rVV10, the best at each charge that the defect held. A relaxation stops, often at its first step in the second functional, once it is predicted to gain under 4 meV more in the first or 8 meV in the second (16 after its first step), and that gain is counted. One that runs out of steps may have up to 50 meV left. The size correction (after Kumagai and Oba) uses a static permittivity of 7.8 to 8.1 by axis. Of the structures in PBEsol, 40 began from random distortions, at charges of +3, +2, +1, 0, −1 and −2. Where PBEsol left other forms near the best there, the lowest few were relaxed in r²SCAN+rVV10 too. Last, four in PBEsol began from the best structure of a nearby charge. That stage, with its finds carried to nearby charges, lowered the first supercell's own state by 0.31 eV at −2 and 0.53 eV at −3.", "Only the nearest neighbours are listed, so longer bonds may be left out.", "Every value leaves out spin–orbit coupling, which in r²SCAN+rVV10 narrows the host's gap by 0.12 eV (5%).", "The host was relaxed with its symmetry kept. On a coarser k-mesh that both codes took, VASP's gap with the supercell's PAW files differs from our DFT code's in HSE06 by −0.015 eV (−0.5%), and in DD-RSH-CAM by −0.023 eV (−0.6%).", "DD-RSH-CAM's share of exact exchange comes from the electronic permittivity in r²SCAN, and wasn't made self-consistent. Fitted to the screening in the random-phase approximation on r²SCAN's bands, its inverse range is 1.19 Å⁻¹.", "The search can still miss a lower structure. In 91 settled defects of a random sample, twelve further random starting structures at each charge that they held lowered the least energy at some Fermi level by over 0.1 eV in 11, in r²SCAN's first supercell. The median of those falls was 0.4 eV (17% of the gap), and the largest 1.9 eV. Counting unstable charges too, 27 of 424 states fell by over 0.1 eV. This record's values include no such further random structures.", "At a charge of −2, the stage with random starts replaced the search's earlier state, for a gain of under 0.5 eV. That earlier state didn't go on to any larger supercell or hybrid, where it could be the lower. ", "To scale any error here, 0.1 eV is 3.4% of this crystal's gap in HSE06. The tests and other runs of ours that the methods' notes cite mostly used earlier builds of the programs."], "on r²SCAN+rVV10": ["Aligned by the mean electrostatic potential, HSE06's valence-band top lies 0.35 eV below r²SCAN+rVV10's, and its conduction-band bottom 0.18 eV above r²SCAN+rVV10's, whose gap is 2.42 eV with the supercell's settings. Unless it is said below, a deep level stays put while those edges move, so its depth changes by that edge's shift.", "With r²SCAN+rVV10, VASP also relaxed the states that are stable or nearly so in a larger supercell, of 96 atoms whose images lie 14.2 Å apart, and corrected them likewise. That changed their energies by 0.00 eV at +2, +0.01 eV at +1, 0.00 eV at 0, +0.01 eV at −1 and +0.14 eV at −2. The results include those changes, while the structures and the relaxation that follows a capture are the first cell's. Any other charge takes the change of the nearest one that was repeated. Counting from the valence-band top, the first cell alone gave (+2/+1) at 0.28 eV; (+1/0) at 0.81 eV; (0/−1) at 2.32 eV.", "At a charge of +1, with two unpaired electrons and 75% of the atoms' spin on one Rh, it has 4 Se at 2.46 Å, where Mg had 4 Se at 2.55 Å. At a charge of 0, with three unpaired electrons and 77% of the atoms' spin on one Rh, it has 4 Se at 2.53 Å, where Mg had 4 Se at 2.55 Å. At a charge of +2, with one unpaired electron and 73% of the atoms' spin on one Rh, it has 4 Se at 2.41 Å, where Mg had 4 Se at 2.55 Å. At a charge of −1, with two unpaired electrons and 86% of the atoms' spin on one Rh, it has 4 Se at 2.52 to 2.58 Å, where Mg had 4 Se at 2.55 Å, and lies 0.3 Å off the site.", "These energies put the crystal 29 meV per atom above its competing phases of other formulas, which is within the functional's error, so it is taken as level with them, which narrows the chemical potentials' range or fixes them.", "At a charge of +1 the defect can capture an electron from the conduction-band bottom, which frees 2.15 eV. The atoms then move, by 3.4 amu^½ Å in mass-weighted distance, and give 0.34 eV to phonons, so the emission peaks at 1.81 eV. Of that relaxation, 0.11 eV is the correction for the cell's size, mostly for the ions' polarisation beyond it. The motion and its forces are only those within the cell. By the forces that set off that motion, the phonons' mean energy is 24 meV, and so the Huang–Rhys factor is 14. That makes the band 0.21 eV wide at half its height in the cold, and 0.32 eV at 300 K. The two states' parabolas cross 2.4 eV up, which is the classical barrier to capture without light. Any error in HSE06's gap passes into these energies. Stiff modes rule the phonons' mean energy, so the Huang–Rhys factor is a lower bound. This isn't the light of a transition within Rh's own d or f shells, which wasn't calculated. In our tests of an earlier version of this method in GaN, emission peaks were 0.15 to 0.9 eV too low, or 4 to 26% of its gap.", "Where Rh has a partly filled d or f shell, its levels are less sure, since r²SCAN misplaces such a shell. That near the valence-band top, and at so high a charge, (+2/+1) may not lie in the gap at all, given the error of the correction for the cell's size.", "With the Fermi level at the valence-band top, the formation energy is 10.94 eV at a charge of −3. By these runs that charge is never stable, and in a larger cell the defect may not keep it.", "At a charge of +3, where it isn't stable, the last carriers may be the band's own, which only so small a cell holds near the defect. The size correction reaches 1.9 eV in the first supercell, so the energy at a charge of +3 is less sure. The level (+2/+1) lies inside r²SCAN's own valence band, and would leave the gap if it moved with that edge to HSE06's. HSE06 often makes so wide a gap too narrow, by a few tenths of an eV or, in the widest, by over 2 eV, so levels may lie further from one edge or both than is given, and one just inside the true gap may be missed. The edges' error also passes into the formation energies of charged states, and of those with a shallow or localised carrier.", "The chemical potentials rest on energies at 0 K in r²SCAN+rVV10, by our DFT code, of the elements, the host and any competing phases, each relaxed within its symmetry and searched for lower magnetic states in small cells. Those phases were picked from lists of known and predicted crystals by earlier calculations and learned potentials' estimates, so one may have been missed. Unmeasured cells that seem to be only the host with a little of the guest weren't counted."], "on HSE06": ["Our DFT code then relaxed the perfect cell and seven of the defect's structures in HSE06, on the same lattice but without dispersion forces. The perfect cell's atoms moved by up to 0.01 Å, which gained 0.00 eV, and the defect's structures were given the same moves beforehand. The valence-band top and the gap of 2.94 eV are HSE06's by our DFT code for the crystal's own cell, whose atoms were relaxed likewise, but on a k-mesh and with its symmetry kept. That hardly changed the gap.", "At each structure's end our DFT code searched for a lower electronic state, with the net spin free. The atoms were held in that search, so it can miss a state that is lower only once they have moved. For the states that count it found none more than 0.03 eV lower.", "With r²SCAN+rVV10, VASP also relaxed the states that are stable or nearly so in a larger supercell, of 96 atoms whose images lie 14.2 Å apart, and corrected them likewise. That changed their energies by 0.00 eV at +2, +0.01 eV at +1, 0.00 eV at 0, +0.01 eV at −1 and +0.14 eV at −2. HSE06 wasn't run in that cell, and its energies at those charges are given the same changes. Any other charge takes the change of the nearest one that was repeated.", "As the Fermi level rises through the gap, the defect's charge goes from +2 to +1, then 0, then −1. (+2/+1) lies 0.10 eV above the valence-band top and 2.85 eV below the conduction-band bottom. (+1/0) lies 0.58 eV above the valence-band top and 2.36 eV below the conduction-band bottom. (0/−1) lies 2.26 eV above the valence-band top and 0.68 eV below the conduction-band bottom.", "Counting from the valence-band top, the study from r²SCAN+rVV10's energies, in the same gap, has (+2/+1) at 0.30 eV; (+1/0) at 0.80 eV; (0/−1) at 2.33 eV.", "At a charge of +1, with two unpaired electrons and 61% of the atoms' spin on one Rh, it has 4 Se at 2.42 Å, where Mg had 4 Se at 2.55 Å. At a charge of +2, with one unpaired electron and 59% of the atoms' spin on one Rh, it has 4 Se at 2.38 Å, where Mg had 4 Se at 2.55 Å. At a charge of 0, with three unpaired electrons and 66% of the atoms' spin on one Rh, it has 4 Se at 2.49 Å, where Mg had 4 Se at 2.55 Å. At a charge of −1, with two unpaired electrons and 76% of the atoms' spin on one Rh, it has 4 Se at 2.50 to 2.57 Å, where Mg had 4 Se at 2.55 Å, and lies 0.3 Å off the site.", "The defect's own relaxation in HSE06 gained 0.05 eV at +3, 0.03 eV at +2, 0.02 eV at +1, 0.01 eV at 0, 0.01 eV at −1, 0.01 eV at −2 and 0.01 eV at −3.", "At a charge of −1 the defect can capture a hole from the valence-band top, which frees 2.26 eV. The atoms then move, by 4.6 amu^½ Å in mass-weighted distance, and give 0.41 eV to phonons, so the emission peaks at 1.85 eV. Of that relaxation, 0.13 eV is the correction for the cell's size, mostly for the ions' polarisation beyond it. The motion and its forces are only those within the cell. By the forces that set off that motion, the phonons' mean energy is 20 meV, and so the Huang–Rhys factor is 20. That makes the band 0.21 eV wide at half its height in the cold, and 0.35 eV at 300 K. The two states' parabolas cross 2.1 eV up, which is the classical barrier to capture without light. Any error in HSE06's gap passes into these energies. Stiff modes rule the phonons' mean energy, so the Huang–Rhys factor is a lower bound. This isn't the light of a transition within Rh's own d or f shells, which wasn't calculated. This hybrid's light, as it's calculated here, wasn't checked against measurement.", "Where Rh has a partly filled d or f shell, its levels are less sure, since its starting structures and spins come from semilocal functionals, and a hybrid too can misplace such a shell. That near the valence-band top, and at so high a charge, (+2/+1) may not lie in the gap at all, given the error of the correction for the cell's size.", "HSE06 often makes so wide a gap too narrow, by a few tenths of an eV or, in the widest, by over 2 eV, so levels may lie further from one edge or both than is given, and one just inside the true gap may be missed."], "on DD-RSH-CAM": ["Our DFT code then relaxed the perfect cell and seven of the defect's structures in DD-RSH-CAM, on the same lattice but without dispersion forces. The perfect cell's atoms moved by up to 0.02 Å, which gained 0.04 eV, and the defect's structures were given the same moves beforehand. The valence-band top and the gap of 3.75 eV are DD-RSH-CAM's by our DFT code for the crystal's own cell, whose atoms were relaxed likewise, but on a k-mesh and with its symmetry kept. That widened the gap by 0.01 eV. DD-RSH-CAM's share of exact exchange falls from 100% at short range to 19% at long range, which is the inverse of the crystal's electronic permittivity, and is half way between at 0.4 Å.", "At each structure's end our DFT code searched for a lower electronic state, with the net spin free. The atoms were held in that search, so it can miss a state that is lower only once they have moved. For the states that count it found none more than 0.03 eV lower.", "With r²SCAN+rVV10, VASP also relaxed the states that are stable or nearly so in a larger supercell, of 96 atoms whose images lie 14.2 Å apart, and corrected them likewise. That changed their energies by 0.00 eV at +2, +0.01 eV at +1, 0.00 eV at 0, +0.01 eV at −1 and +0.14 eV at −2. DD-RSH-CAM wasn't run in that cell, and its energies at those charges are given the same changes. Any other charge takes the change of the nearest one that was repeated.", "As the Fermi level rises through the gap, the defect's charge goes from +2 to +1, then 0, then −1. (+2/+1) lies 0.16 eV above the valence-band top and 3.60 eV below the conduction-band bottom. (+1/0) lies 0.56 eV above the valence-band top and 3.19 eV below the conduction-band bottom. (0/−1) lies 2.73 eV above the valence-band top and 1.02 eV below the conduction-band bottom.", "Counting from the valence-band top, the study from r²SCAN+rVV10's energies, in HSE06's gap of 2.9 eV, has (+2/+1) at 0.30 eV; (+1/0) at 0.80 eV; (0/−1) at 2.33 eV. That puts (+2/+1) 2.64 eV, (+1/0) 2.15 eV and (0/−1) 0.61 eV below HSE06's conduction-band bottom.", "At a charge of +1, with two unpaired electrons and 76% of the atoms' spin on one Rh, it has 4 Se at 2.44 Å, where Mg had 4 Se at 2.54 Å. At a charge of +2, with one unpaired electron and 77% of the atoms' spin on one Rh, it has 4 Se at 2.37 Å, where Mg had 4 Se at 2.54 Å. At a charge of 0, with three unpaired electrons and 73% of the atoms' spin on one Rh, it has 4 Se at 2.53 Å, where Mg had 4 Se at 2.54 Å. At a charge of −1, with two unpaired electrons and 83% of the atoms' spin on one Rh, it has 4 Se at 2.54 to 2.60 Å, where Mg had 4 Se at 2.54 Å, and lies 0.3 Å off the site.", "The defect's own relaxation in DD-RSH-CAM gained 0.08 eV at +3, 0.03 eV at +2, 0.01 eV at +1, 0.00 eV at 0, 0.02 eV at −1, 0.02 eV at −2 and 0.02 eV at −3.", "At a charge of −1 the defect can capture a hole from the valence-band top, which frees 2.73 eV. The atoms then move, by 4.6 amu^½ Å in mass-weighted distance, and give 0.42 eV to phonons, so the emission peaks at 2.30 eV. Of that relaxation, 0.13 eV is the correction for the cell's size, mostly for the ions' polarisation beyond it. The motion and its forces are only those within the cell. By the forces that set off that motion, the phonons' mean energy is 22 meV, and so the Huang–Rhys factor is 20. That makes the band 0.23 eV wide at half its height in the cold, and 0.36 eV at 300 K. The two states' parabolas cross 3.1 eV up, which is the classical barrier to capture without light. Any error in DD-RSH-CAM's gap passes into these energies. Stiff modes rule the phonons' mean energy, so the Huang–Rhys factor is a lower bound. This isn't the light of a transition within Rh's own d or f shells, which wasn't calculated. This hybrid's light, as it's calculated here, wasn't checked against measurement.", "Where Rh has a partly filled d or f shell, its levels are less sure, since its starting structures and spins come from semilocal functionals, and a hybrid too can misplace such a shell. That near the valence-band top, and at so high a charge, (+2/+1) may not lie in the gap at all, given the error of the correction for the cell's size."]}, "run_times": ["HSE06 single point, with a search for lower states, in our DFT code, 2 runs (48 atoms): 156 to 239 s each on 8 vCPUs (AMD EPYC).", "HSE06 relaxation, with a search for lower states, in our DFT code, 8 runs (48 atoms): 118 to 1,908 s each on 8 vCPUs (AMD EPYC, Intel Xeon).", "HSE06 band edges of the host in our DFT code, 2 runs (4 atoms): 14 to 16 s each on 16 vCPUs (Intel Xeon).", "HSE06 relaxation of the host's own cell in our DFT code (4 atoms): 27 s on 8 vCPUs (Intel Xeon).", "DD-RSH-CAM single point, with a search for lower states, in our DFT code, 2 runs (48 atoms): 290 to 431 s each on 8 vCPUs (AMD EPYC).", "DD-RSH-CAM relaxation, with a search for lower states, in our DFT code, 8 runs (48 atoms): 184 to 1,953 s each on 8 vCPUs (AMD EPYC, Intel Xeon).", "DD-RSH-CAM band edges of the host in our DFT code, 2 runs (4 atoms): 7 to 30 s each on 16 vCPUs (AMD EPYC, Intel Xeon).", "DD-RSH-CAM relaxation of the host's own cell in our DFT code (4 atoms): 16 s on 8 vCPUs (Intel Xeon).", "HSE06 single point of a reference in our DFT code, 2 runs (1 to 2 atoms): 16 to 19 s each on 8 vCPUs (AMD EPYC).", "r²SCAN+rVV10 single point, with a search for lower states, in our DFT code, 5 runs (48 atoms): 41 to 109 s each on 8 vCPUs (AMD EPYC, Intel Xeon).", "r²SCAN+rVV10 single point of a reference in our DFT code, 2 runs (1 to 2 atoms): 3 to 5 s each on 8 vCPUs (AMD EPYC, Intel Xeon)."]}